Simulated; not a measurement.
{"formula": "Ca2Ni12Ge7", "space_group": "P-6", "property": "relaxed structure and formation energy", "method": {"name": "r²SCAN", "program": "dft", "known_error": "On alloys and other crystals with few anions or none in our tests, it missed measured formation enthalpies by 0.05 eV per atom and volumes by 1.5% on average. Its competing phases and elements may have used any of our builds. Put on one zero, their energies agreed within 0.13 meV per atom in nine of ten, but about one magnetic run in fifty ended in another state."}, "notes": ["A learned potential took the relaxation's first steps, and DFT finished it. No distortion of lower symmetry was looked for, except any that an order of spins or orbitals brings, so the crystal may be unstable against one.", "The hull is built from a list of measured and predicted phases of these elements, in the same method. Most of those were relaxed by a learned potential and then loosely by DFT, which in a few left the potential's cell as it was.", "In our tests the cohesive energies of 22 transition metals missed by 0.4 eV per atom on average, and a compound carries its elements' errors in proportion.", "The states at the Fermi level are averaged over about 0.1 eV.", "A label such as Ca1 counts that element's sites, in the structure's order.", "The formation energy is relative to fcc Ca, ferromagnetic fcc Ni and diamond Ge.", "Our list of phases has no other structure of this formula, so none was compared."], "values": {"formation_energy_eV_per_atom": -0.39, "energy_above_hull_meV_per_atom": 12, "cohesive_energy_eV_per_atom": 4.54, "band_gap_eV": 0.0, "states_at_fermi_level_per_eV_per_atom": 0.65, "unenhanced_sommerfeld_coefficient_mJ_per_K2_per_mol_of_atoms": 1.53, "density_g_per_cm3": 7.55, "volume_Å3_per_atom": 13.54, "magnetic_order": "none", "dimensions_of_bonding": 3, "is_polar": false, "nearest_neighbours_Å": {"Ni–Ge": 2.27, "Ca–Ge": 2.98}, "neighbours": {"Ca1": "6 Ge at 2.98 Å and 12 Ni (9 at 3.13 and 3 at 3.19 Å)", "Ca2": "6 Ge at 2.98 Å and 9 Ni (6 at 3.05 and 3 at 3.25 Å)", "Ni1": "4 Ge (2 at 2.34, 1 at 2.36 and 1 at 2.37 Å), 3 Ni (1 at 2.59 and 2 at 2.66 Å) and 3 Ca (2 at 3.05 and 1 at 3.19 Å) [2 more Ni at 3.12 Å]", "Ni2": "4 Ge (1 at 2.27, 1 at 2.33 and 2 at 2.35 Å), 7 Ni at 2.59 to 2.79 Å and 1 Ca at 3.13 Å", "Ni3": "4 Ge (3 at 2.40 and 1 at 2.43 Å), 5 Ni (2 at 2.61 and 3 at 2.66 Å) and 3 Ca (2 at 3.13 and 1 at 3.25 Å)", "Ni4": "5 Ge (1 at 2.41, 2 at 2.50 and 2 at 2.55 Å) and 7 Ni at 2.66 to 2.86 Å", "Ge1": "9 Ni (3 at 2.27 and 6 at 2.50 Å) [tricapped trigonal prism]", "Ge2": "7 Ni at 2.33 to 2.55 Å and 2 Ca at 2.98 Å", "Ge3": "7 Ni at 2.34 to 2.43 Å and 2 Ca at 2.98 Å"}, "shortest_distances_of_other_pairs_Å": {"Ge–Ge": 3.27, "Ca–Ca": 3.75}, "lowest_mixture_of_other_formulas": [{"formula": "CaNi5Ge3", "space_group": "Cmcm", "share_of_atoms": 0.857, "formation_energy_eV_per_atom": -0.425, "structure_is_from": "Alexandria"}, {"formula": "Ni5Ge3", "space_group": "C2/c", "share_of_atoms": 0.095, "formation_energy_eV_per_atom": -0.27, "structure_is_from": "the Materials Project"}, {"formula": "Ni3Ge", "space_group": "Pm-3m", "share_of_atoms": 0.048, "formation_energy_eV_per_atom": -0.244, "structure_is_from": "the Materials Project"}], "energy_above_that_mixture_meV_per_atom": 12}, "structure": {"cell": {"a": 9.36, "c": 3.747}, "sites": [["Ca", "1a", 0, 0, 0], ["Ca", "1d", "1/3", "2/3", 0.5], ["Ni", "3j", 0.1133, 0.3834, 0], ["Ni", "3j", 0.3863, 0.2024, 0], ["Ni", "3k", 0.0377, 0.7535, 0.5], ["Ni", "3k", 0.555, 0.1297, 0.5], ["Ge", "1e", "2/3", "1/3", 0], ["Ge", "3j", 0.0607, 0.6053, 0], ["Ge", "3k", 0.2628, 0.0327, 0.5]], "relaxed_in": "r²SCAN", "before_relaxation": {"source": "a calculated one from the Alexandria database", "space_group": "P-6", "cell": {"a": 9.455, "c": 3.785}, "sites": [["Ca", "1a", 0, 0, 0], ["Ca", "1d", "1/3", "2/3", 0.5], ["Ni", "3j", 0.1158, 0.3832, 0], ["Ni", "3j", 0.3855, 0.2015, 0], ["Ni", "3k", 0.0367, 0.7524, 0.5], ["Ni", "3k", 0.5569, 0.1321, 0.5], ["Ge", "1e", "2/3", "1/3", 0], ["Ge", "3j", 0.0599, 0.6022, 0], ["Ge", "3k", 0.2622, 0.0316, 0.5]]}}, "notes_on_the_results": {"notes": ["The relaxed crystal is itself among the listed phases, one from Alexandria.", "No lower state came from starting with parallel or opposed spins."]}, "run_times": {"relaxation_and_ground_state": ["The learned potential PET-OMat, first guess at the structure, which DFT may not use (21 atoms): 7 s on 4 vCPUs (AMD EPYC).", "r²SCAN single point, 2 runs (21 atoms): 28 s (160 k-points, light settings) and 51 s (54 k-points, spin-polarised) on 4 vCPUs (AMD EPYC).", "r²SCAN single point, 10 runs: from 17 s (21 atoms, 351 k-points) to 66 s (21 atoms, 160 k-points, spin-polarised, light settings) on 16 vCPUs (AMD EPYC), summing to 4.9 min.", "r²SCAN relaxation (21 atoms, 160 k-points, 5 steps): 29 s on 16 vCPUs (AMD EPYC).", "r²SCAN single point with band energies (21 atoms, 275 k-points, bands at 118 k-points): 37 s on 16 vCPUs (AMD EPYC).", "Together these used 1.7 vCPU-hours."]}}